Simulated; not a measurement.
{"formula": "C2H10CeCl3O3", "space_group": "P-1", "property": "refractive index and optical absorption", "method": {"name": "r²SCAN+rVV10 by independent particles, moved to HSE06's gap, without excitons, local fields, phonons or spin–orbit coupling", "program": "dft", "known_error": "We have no test on magnets, and in our tests on 54 other crystals with direct gaps over 1.2 eV, it missed the refractive index measured below the gap by 3% on average."}, "notes": ["Spin–orbit coupling, which is left out, splits a partly filled f shell, and may change the gap and this spectrum markedly.", "The onsets share the error of HSE06's gap. We have no test on such magnets, and in our tests on 44 magnetic insulators of 3d metals HSE06 missed the measured gap by 0.7 eV on average.", "Coordinates of k are in the reciprocal axes of the conventional cell.", "The remaining notes are on the crystal's structure and ground state.", "r²SCAN leaves the 4f electron of trivalent Ce at the Fermi level, which can make an insulator a metal. A partly filled 4f shell has several states in r²SCAN, and a calculation can end in one that is up to 0.1 eV per atom above the lowest.", "r²SCAN+rVV10 can choose the wrong magnetic order, or give one to a crystal that really has none."], "caution": "Some of these results are doubtful; see the notes after them.", "values": {"refractive_index_at_long_wavelengths": 1.57, "electronic_permittivity": 2.46, "refractive_index_at_589_nm": 1.58, "refractive_index_at_589_nm_by_polarisation": {"at 39° from c": 1.55, "at 8° from a": 1.58, "at 17° from b": 1.61}, "birefringence_at_long_wavelengths": 0.055, "birefringence_at_589_nm": 0.057, "abbe_number": 78, "onset_of_direct_absorption_at_1_per_μm_eV": 6.73, "onset_above_band_gap_eV": 2.09, "onset_of_direct_absorption_at_10_per_μm_eV": 8.22, "direct_absorption_at_589_nm_per_μm": 0, "efficiency_of_an_ideal_solar_cell_0.5_μm_thick_by_direct_absorption_percent": 0.0}, "structure": {"cell": {"a": 6.718, "b": 8.518, "c": 8.918, "alpha": 106.4, "beta": 109.27, "gamma": 99.84}, "sites": [["Ce", "2i", 0.0123, 0.2873, 0.1063], ["H", "2i", 0.0556, 0.9793, 0.3446], ["H", "2i", 0.1212, 0.8195, 0.5678], ["H", "2i", 0.2934, 0.5997, 0.7276], ["H", "2i", 0.2857, 0.6904, 0.5139], ["H", "2i", 0.2585, 0.1134, 0.5519], ["H", "2i", 0.3328, 0.3144, 0.4526], ["H", "2i", 0.3388, 0.0133, 0.3848], ["H", "2i", 0.4058, 0.8762, 0.7061], ["H", "2i", 0.4051, 0.6907, 0.1558], ["H", "2i", 0.4952, 0.8233, 0.0843], ["C", "2i", 0.2178, 0.0724, 0.415], ["C", "2i", 0.2573, 0.7709, 0.6192], ["O", "2i", 0.1929, 0.6698, 0.7092], ["O", "2i", 0.2122, 0.2168, 0.3629], ["O", "2i", 0.37, 0.7777, 0.1079], ["Cl", "2i", 0.0657, 0.384, 0.838], ["Cl", "2i", 0.2358, 0.0593, 0.9715], ["Cl", "2i", 0.4491, 0.5153, 0.2868]], "relaxed_in": "r²SCAN+rVV10", "starting_structure": "a measured one from the Crystallography Open Database"}, "ground_state": {"method": "r²SCAN+rVV10", "program": "dft", "energy_above_hull_meV_per_atom": 81, "magnetic_order": "ferromagnetic", "kind_of_order_is_decided_in_this_method": false}, "notes_on_the_results": {"notes": ["Every transition is moved up by 3.63 eV, which makes the least direct gap 4.65 eV, as in HSE06. That is also its band gap, to within 0.02 eV.", "The transition across r²SCAN+rVV10's least direct gap, at the zone-boundary point k = (0.5, −0.5, 0), is forbidden or nearly so: its Kane energy 2|p|²/m is under 0.01 eV. No transition at that point up to 3.0 eV higher has a mean Kane energy of 1 eV.", "Direct absorption that is under 1 per μm, but can still matter in a thick piece, begins at the least direct gap of 4.65 eV.", "Some polarisation reaches 1 per μm at 4.65 eV, but from 5.51 to 6.72 eV none does, and only at 7.40 eV do they all. The first polarisation lies at 12° from b and the last at 7° from a, 77° apart. In between, the strongest absorption falls back to 0.00 per μm, at 4.99 eV.", "Up to 12 eV, the mean ε₂, smoothed by 0.1 eV, has peaks of 0.14 at 6.8 eV and 0.70 at 8.5 eV.", "The shift exceeds the gap that it corrects, so the strength of the absorption near the edge is uncertain. Where that absorption is strong, the index is uncertain too, even at long wavelengths. In a magnet one shift for all transitions is crude, and those within an ion's own shell, which colour many such crystals, are missing. Local fields would lower the index and the absorption most for light polarised perpendicular to its chains. r²SCAN+rVV10 misplaces the f levels of Ce, so the transitions from or to them are unreliable.", "A weaker band lies below the main absorption, and the onset at 1 per μm may be either's.", "The remaining notes are on the crystal's structure and ground state.", "The magnetic order is undecided, since the lowest states are too close to rank with confidence.", "Beside the open 4f shell of trivalent Ce, the gap in r²SCAN+rVV10 usually opens at the 4f levels, and one of this size was typically a third of HSE06's in our tests."]}, "run_times": {"this_property": ["HSE06 single point with band energies (38 atoms, 18 k-points, bands at 7 k-points, spin-polarised): 27 min on 16 vCPUs (AMD EPYC).", "r²SCAN+rVV10 single point with independent-particle optics, 2 runs (38 atoms, 96 k-points, spin-polarised): 11 min (1 k-point for the optics, 71 empty bands) and 16 min (125 empty bands, k·p interpolation between the k-points) on 16 vCPUs (AMD EPYC).", "Together these used 14 vCPU-hours."]}}